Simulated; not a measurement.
{"formula": "Sc3Cu8Ga", "space_group": "R3m", "property": "relaxed structure and formation energy", "method": {"name": "r²SCAN", "program": "dft", "known_error": "On alloys and other crystals with few anions or none in our tests, it missed measured formation enthalpies by 0.05 eV per atom and volumes by 1.5% on average. Its competing phases and elements may have used any of our builds. Put on one zero, their energies agreed within 0.13 meV per atom in nine of ten, but about one magnetic run in fifty ended in another state."}, "notes": ["A learned potential took the relaxation's first steps, and DFT finished it. No distortion of lower symmetry was looked for, except any that an order of spins or orbitals brings, so the crystal may be unstable against one.", "The hull is built from a list of measured and predicted phases of these elements, in the same method. Most of those were relaxed by a learned potential and then loosely by DFT, which in a few left the potential's cell as it was.", "In our tests the cohesive energies of 22 transition metals missed by 0.4 eV per atom on average, and a compound carries its elements' errors in proportion.", "The states at the Fermi level are averaged over about 0.1 eV.", "A label such as Sc1 counts that element's sites, in the structure's order.", "The formation energy is relative to hcp Sc (ferromagnetic in r²SCAN, unlike the real metal; the moments lower that metal by about 40 meV per Sc atom), fcc Cu and α-Ga.", "Our list of phases has no other structure of this formula, so none was compared."], "structure": {"cell": {"a": 4.926, "c": 24.415}, "sites": [["Sc", "3a", 0, 0, 0], ["Sc", "3a", 0, 0, 0.1262], ["Sc", "3a", 0, 0, 0.5117], ["Cu", "3a", 0, 0, 0.3171], ["Cu", "3a", 0, 0, 0.818], ["Cu", "9b", 0.1667, 0.8333, 0.4007], ["Cu", "9b", 0.1683, 0.8317, 0.9006], ["Ga", "3a", 0, 0, 0.6343]], "relaxed_in": "r²SCAN", "before_relaxation": {"source": "a calculated one from the Alexandria database", "space_group": "R3m", "cell": {"a": 4.989, "c": 24.574}, "sites": [["Sc", "3a", 0, 0, 0], ["Sc", "3a", 0, 0, 0.1255], ["Sc", "3a", 0, 0, 0.5101], ["Cu", "3a", 0, 0, 0.3163], ["Cu", "3a", 0, 0, 0.8169], ["Cu", "9b", 0.1665, 0.8335, 0.4], ["Cu", "9b", 0.1682, 0.8318, 0.8996], ["Ga", "3a", 0, 0, 0.6337]]}}, "values": {"formation_energy_eV_per_atom": -0.235, "energy_above_hull_meV_per_atom": 70, "cohesive_energy_eV_per_atom": 4.07, "band_gap_eV": 0.0, "states_at_fermi_level_per_eV_per_atom": 0.56, "unenhanced_sommerfeld_coefficient_mJ_per_K2_per_mol_of_atoms": 1.31, "density_g_per_cm3": 6.92, "volume_Å3_per_atom": 14.25, "magnetic_order": "none", "dimensions_of_bonding": 3, "is_polar": true, "nearest_neighbours_Å": {"Cu–Cu": 2.44, "Sc–Cu": 2.81, "Cu–Ga": 2.82}, "neighbours": {"Sc1": "12 Cu (3 at 2.82, 3 at 2.87 and 6 at 2.96 Å), 3 Ga at 2.95 Å and 1 Sc at 3.08 Å", "Sc2": "12 Cu (6 at 2.85, 3 at 2.91 and 3 at 2.99 Å) and 4 Sc (1 at 3.08 and 3 at 3.12 Å)", "Sc3": "12 Cu (6 at 2.81, 3 at 2.92 and 3 at 3.06 Å), 1 Ga at 2.99 Å and 3 Sc at 3.12 Å", "Cu1": "6 Cu (3 at 2.47 and 3 at 2.49 Å), 3 Ga at 2.87 Å and 3 Sc at 2.87 Å [icosahedron]", "Cu2": "6 Cu (3 at 2.48 and 3 at 2.50 Å) and 6 Sc (3 at 2.91 and 3 at 2.92 Å) [icosahedron]", "Cu3": "6 Cu (4 at 2.46, 1 at 2.49 and 1 at 2.50 Å), 1 Ga at 2.82 Å and 5 Sc (2 at 2.85, 2 at 2.96 and 1 at 3.06 Å) [icosahedron]", "Cu4": "6 Cu at 2.44 to 2.49 Å, 4 Sc (2 at 2.81, 1 at 2.82 and 1 at 2.99 Å) and 2 Ga at 2.96 Å [icosahedron]", "Ga": "12 Cu (3 at 2.82, 3 at 2.87 and 6 at 2.96 Å) and 4 Sc (3 at 2.95 and 1 at 2.99 Å)"}, "lowest_mixture_of_other_formulas": [{"formula": "Sc2Cu7", "space_group": "C2/m", "share_of_atoms": 0.75, "formation_energy_eV_per_atom": -0.219, "structure_is_from": "our own calculations"}, {"formula": "ScCuGa", "space_group": "Imm2", "share_of_atoms": 0.25, "formation_energy_eV_per_atom": -0.561, "structure_is_from": "Alexandria"}], "energy_above_that_mixture_meV_per_atom": 70}, "notes_on_the_results": {"notes": ["No lower state came from starting with parallel or opposed spins."]}, "run_times": {"relaxation_and_ground_state": ["The learned potential PET-MAD, first guess at the structure, which DFT may not use (12 atoms): 6 s on 4 vCPUs (AMD EPYC).", "r²SCAN single point, 8 runs (12 atoms): from 22 s (196 k-points, light settings) to 62 s (500 k-points) on 4 vCPUs (Intel Xeon), summing to 5.2 min.", "r²SCAN single point, 4 runs (24 atoms, spin-polarised, light settings): from 30 s (98 k-points) to 95 s (128 k-points) on 16 vCPUs (Intel Xeon), summing to 4.0 min.", "r²SCAN relaxation, 2 runs (12 atoms): 8 s (500 k-points, 4 steps) and 15 s (256 k-points, 5 steps) on 16 vCPUs.", "r²SCAN single point with band energies (12 atoms, 256 k-points, bands at 150 k-points): 28 s on 16 vCPUs (Intel Xeon).", "Together these used 99 vCPU-minutes."]}}